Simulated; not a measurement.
{"series": "The ions of M(iPrCp), in the gas", "what_changes": "the central atom, M", "about": "These values are gathered from the members' own records, and the series may have further members that aren't given here. A pair of members is compared in the methods that have both. The methods disagree on it if two put it in opposite orders, each by more than any stated margin, and it's otherwise too close to tell if one is within that margin. Signs are counted likewise. A percentage is null where the mean size is within the margin. Agreement between methods doesn't show that they're right.", "quantities": [{"quantity": "the vertical ionisation energy, in eV", "methods_and_checks": ["Single points in PySCF, in a triple-zeta basis with diffuse functions (quadruple zeta for CCSD(T)), on ωB97X-D3(BJ) structures, with a shared spin–orbit shift and, unless the value is vertical, zero-point energy. A member may never have been made. The check that follows covers only the members that are marked as within it. On 24 measured vertical ionisation energies of transition metals' compounds (d⁰ and d¹⁰ halides and oxides, metallocenes and two carbonyls), ωB97M-V is off by a mean of 0.22 eV (2.3%), which passes the limit of 5% that was set beforehand, as do its trends."], "members": [{"member": "La(iPrCp)", "note": "The methods disagree on the spin of La(iPrCp): the triplet is lower in PBE0-D3(BJ) and r²SCAN-D4, by up to 0.03 eV. The relaxed La(iPrCp) is taken as the singlet in every method. The lowest state of La(iPrCp)⁺ at the neutral's structure differs from the neutral's by more than one electron's orbital, so a spectrum's first strong band may be another's. Its own record has more doubts.", "ωB97M-V": 4.73, "PBE0-D3(BJ)": 4.76, "r²SCAN-D4": 4.83, "B2GP-PLYP-D3(BJ)": 4.79, "CCSD(T)": 4.86}, {"member": "Mo(iPrCp)", "note": "It's within the check.", "ωB97M-V": 5.91, "PBE0-D3(BJ)": 5.92, "r²SCAN-D4": 6.01, "B2GP-PLYP-D3(BJ)": 5.88}, {"member": "Ru(iPrCp)", "note": "It's within the check.", "ωB97M-V": 5.52, "PBE0-D3(BJ)": 5.54, "r²SCAN-D4": 5.54, "B2GP-PLYP-D3(BJ)": 5.4}], "agreement": {"margin": 0.05, "all methods": {"on_each_member's_sign": {"agree": 3, "disagree": 0}, "on_each_pair's_order": {"agree": 3, "disagree": 0}}, "PBE0-D3(BJ) against ωB97M-V": {"on_each_member's_sign": {"agree": 3, "disagree": 0}, "on_each_pair's_order": {"agree": 3, "disagree": 0}, "mean_difference": 0.02, "mean_absolute_difference_as_percent_of_the_mean_size": 0.4, "mean_absolute_difference_in_changes_between_members_as_percent_of_their_mean_size": 1.7}, "r²SCAN-D4 against ωB97M-V": {"on_each_member's_sign": {"agree": 3, "disagree": 0}, "on_each_pair's_order": {"agree": 3, "disagree": 0}, "mean_difference": 0.0733, "mean_absolute_difference_as_percent_of_the_mean_size": 1.4, "mean_absolute_difference_in_changes_between_members_as_percent_of_their_mean_size": 6.8}, "B2GP-PLYP-D3(BJ) against ωB97M-V": {"on_each_member's_sign": {"agree": 3, "disagree": 0}, "on_each_pair's_order": {"agree": 3, "disagree": 0}, "mean_difference": -0.03, "mean_absolute_difference_as_percent_of_the_mean_size": 1.3, "mean_absolute_difference_in_changes_between_members_as_percent_of_their_mean_size": 15.3}}}, {"quantity": "the adiabatic ionisation energy, in eV", "methods_and_checks": ["Single points in PySCF, in a triple-zeta basis with diffuse functions (quadruple zeta for CCSD(T)), on ωB97X-D3(BJ) structures, with a shared spin–orbit shift and, unless the value is vertical, zero-point energy. A member may never have been made. Each ion has the lowest form that any start reached. Other isomers weren't searched for, and may lie lower. The check that follows covers only the members that are marked as within it. On 23 measured adiabatic ionisation energies of transition metals' compounds (small oxides, carbonyls, Cp compounds and three monofluorides), ωB97M-V is off by a mean of 0.22 eV (2.9%), which passes the limit of 5% that was set beforehand, as do its trends."], "members": [{"member": "La(iPrCp)", "note": "La(iPrCp)⁺ has 1 new La–C contact at a bonding distance (2.94 Å) and 2 new La–H contacts at a bonding distance (2.63, 2.67 Å). So this value isn't comparable with an intact ion's. The methods disagree on the spin of La(iPrCp): the triplet is lower in PBE0-D3(BJ) and r²SCAN-D4, by up to 0.03 eV. The relaxed La(iPrCp) is taken as the singlet in every method. In ωB97M-V, La(iPrCp) is a mixture of spins (⟨S²⟩ is 0.43, against 0.00 for a pure singlet), and no energy is corrected for that.", "ωB97M-V": 4.56, "PBE0-D3(BJ)": 4.55, "r²SCAN-D4": 4.61, "B2GP-PLYP-D3(BJ)": 4.55, "CCSD(T)": 4.63}, {"member": "Mo(iPrCp)", "note": "Mo(iPrCp)⁺ has 1 new Mo–C contact at a bonding distance (2.53 Å). So this value isn't comparable with an intact ion's.", "ωB97M-V": 5.44, "PBE0-D3(BJ)": 5.48, "r²SCAN-D4": 5.62, "B2GP-PLYP-D3(BJ)": 5.31}, {"member": "Ru(iPrCp)", "ωB97M-V": 5.49, "PBE0-D3(BJ)": 5.47, "r²SCAN-D4": 5.47, "B2GP-PLYP-D3(BJ)": 5.35}], "agreement": {"margin": 0.05, "all methods": {"on_each_member's_sign": {"agree": 3, "disagree": 0}, "on_each_pair's_order": {"agree": 2, "disagree": 0, "too_close_to_tell": 1}}, "PBE0-D3(BJ) against ωB97M-V": {"on_each_member's_sign": {"agree": 3, "disagree": 0}, "on_each_pair's_order": {"agree": 2, "disagree": 0, "too_close_to_tell": 1}, "mean_difference": 0.00333, "mean_absolute_difference_as_percent_of_the_mean_size": 0.5, "mean_absolute_difference_in_changes_between_members_as_percent_of_their_mean_size": 6.5}, "r²SCAN-D4 against ωB97M-V": {"on_each_member's_sign": {"agree": 3, "disagree": 0}, "on_each_pair's_order": {"agree": 2, "disagree": 0, "too_close_to_tell": 1}, "mean_difference": 0.07, "mean_absolute_difference_as_percent_of_the_mean_size": 1.6, "mean_absolute_difference_in_changes_between_members_as_percent_of_their_mean_size": 21.5}, "B2GP-PLYP-D3(BJ) against ωB97M-V": {"on_each_member's_sign": {"agree": 3, "disagree": 0}, "on_each_pair's_order": {"agree": 2, "disagree": 0, "too_close_to_tell": 1}, "mean_difference": -0.0933, "mean_absolute_difference_as_percent_of_the_mean_size": 1.8, "mean_absolute_difference_in_changes_between_members_as_percent_of_their_mean_size": 14.0}}}, {"quantity": "the adiabatic electron affinity, in eV", "methods_and_checks": ["Single points in PySCF, in a triple-zeta basis with diffuse functions (quadruple zeta for CCSD(T)), on ωB97X-D3(BJ) structures, with a shared spin–orbit shift and, unless the value is vertical, zero-point energy. A member may never have been made. Each ion has the lowest form that any start reached. Other isomers weren't searched for, and may lie lower. The check that follows covers only the members that are marked as within it. On 36 measured adiabatic electron affinities of transition metals' compounds (mostly oxides and carbonyls, with only two halides), ωB97M-V is off by a mean of 0.20 eV (9.8%), which passes the limit of 12% that was set beforehand, as do its trends."], "members": [{"member": "La(iPrCp)", "note": "The methods disagree on the spin of La(iPrCp): the triplet is lower in PBE0-D3(BJ) and r²SCAN-D4, by up to 0.03 eV. The relaxed La(iPrCp) is taken as the singlet in every method. In ωB97M-V, La(iPrCp) is a mixture of spins (⟨S²⟩ is 0.43, against 0.00 for a pure singlet), and no energy is corrected for that. Its own record has more doubts.", "ωB97M-V": 0.55, "PBE0-D3(BJ)": 0.6, "r²SCAN-D4": 0.62, "B2GP-PLYP-D3(BJ)": 0.53, "CCSD(T)": 0.76}, {"member": "Mo(iPrCp)", "note": "It's within the check.", "ωB97M-V": 0.97, "PBE0-D3(BJ)": 0.97, "r²SCAN-D4": 1.07, "B2GP-PLYP-D3(BJ)": 0.95}, {"member": "Ru(iPrCp)", "note": "The methods disagree on the spin of Ru(iPrCp)⁻: the quintet is lower in ωB97M-V, by up to 0.07 eV. The relaxed Ru(iPrCp)⁻ is taken as the triplet in every method.", "ωB97M-V": 0.4, "PBE0-D3(BJ)": 0.54, "r²SCAN-D4": 0.68, "B2GP-PLYP-D3(BJ)": 0.53}], "agreement": {"margin": 0.05, "all methods": {"on_each_member's_sign": {"agree": 3, "disagree": 0}, "on_each_pair's_order": {"agree": 2, "disagree": 1}}, "PBE0-D3(BJ) against ωB97M-V": {"on_each_member's_sign": {"agree": 3, "disagree": 0}, "on_each_pair's_order": {"agree": 3, "disagree": 0}, "mean_difference": 0.0633, "mean_absolute_difference_as_percent_of_the_mean_size": 9.9, "mean_absolute_difference_in_changes_between_members_as_percent_of_their_mean_size": 24.6}, "r²SCAN-D4 against ωB97M-V": {"on_each_member's_sign": {"agree": 3, "disagree": 0}, "on_each_pair's_order": {"agree": 2, "disagree": 1}, "mean_difference": 0.15, "mean_absolute_difference_as_percent_of_the_mean_size": 23.4, "mean_absolute_difference_in_changes_between_members_as_percent_of_their_mean_size": 36.8}, "B2GP-PLYP-D3(BJ) against ωB97M-V": {"on_each_member's_sign": {"agree": 3, "disagree": 0}, "on_each_pair's_order": {"agree": 2, "disagree": 0, "too_close_to_tell": 1}, "mean_difference": 0.03, "mean_absolute_difference_as_percent_of_the_mean_size": 8.9, "mean_absolute_difference_in_changes_between_members_as_percent_of_their_mean_size": 26.3}}}, {"quantity": "the peak of the total cross section for ionisation by electrons, in Å²", "methods_and_checks": ["The binary-encounter-Bethe (BEB) model, on PySCF's Hartree–Fock orbitals with its threshold moved to DFT's ionisation energy, or on G₀W₀'s levels from ωB97X-D3(BJ). Both have core potentials beyond Ne. On 1 measured peak cross section of a transition metal's compound, BEB on Hartree–Fock's levels is off by 0.30 Å² (2.0%), but that is too few to judge."], "members": [{"member": "La(iPrCp)", "note": "The methods disagree on the spin of La(iPrCp): the triplet is lower in PBE0-D3(BJ) and r²SCAN-D4, by up to 0.03 eV. The relaxed La(iPrCp) is taken as the singlet in every method. In ωB97M-V, La(iPrCp) is a mixture of spins (⟨S²⟩ is 0.43, against 0.00 for a pure singlet), and no energy is corrected for that.", "BEB on Hartree–Fock's levels": 26.2, "BEB on G₀W₀'s levels": 29.9}, {"member": "Mo(iPrCp)", "BEB on Hartree–Fock's levels": 24.1, "BEB on G₀W₀'s levels": 29.0}, {"member": "Ru(iPrCp)", "BEB on Hartree–Fock's levels": 25.7, "BEB on G₀W₀'s levels": 30.8}], "agreement": {"BEB on G₀W₀'s levels against BEB on Hartree–Fock's levels": {"on_each_member's_sign": {"agree": 3, "disagree": 0}, "on_each_pair's_order": {"agree": 2, "disagree": 1}, "mean_difference": 4.57, "mean_absolute_difference_as_percent_of_the_mean_size": 18.0, "mean_absolute_difference_in_changes_between_members_as_percent_of_their_mean_size": 66.7}}}, {"quantity": "the mean static electronic polarisability, in Å³", "methods_and_checks": ["ωB97M-V without its VV10 term, in PySCF, with all electrons in x2c-TZVPPall and diffuse functions. The polarisability is the electronic part alone, from the dipole in small static fields. The check that follows covers only the members that are marked as within it. On 16 measured polarisabilities (of hydrides, halides, three metallocenes and OsO4), ωB97M-V is off by a mean of 0.31 Å³ (3.6%), which passes the limit of 6% that was set beforehand, as do its trends."], "members": [{"member": "La(iPrCp)", "note": "The methods disagree on the spin of La(iPrCp): the triplet is lower in PBE0-D3(BJ) and r²SCAN-D4, by up to 0.03 eV. The relaxed La(iPrCp) is taken as the singlet in every method. In ωB97M-V, La(iPrCp) is a mixture of spins (⟨S²⟩ is 0.43, against 0.00 for a pure singlet), and no energy is corrected for that.", "ωB97M-V": 42.5}, {"member": "Mo(iPrCp)", "note": "It has no value, since the dipole didn't change linearly with the field."}, {"member": "Ru(iPrCp)", "ωB97M-V": 19.1}]}]}